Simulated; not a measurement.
{"formula": "MgSnF4", "space_group": "C2/c", "property": "orbital make-up of the electronic states", "method": {"name": "r²SCAN, with Löwdin's projections of the states", "program": "our DFT code", "known_error": "In our tests on 61 crystals, our DFT code and VASP agreed within 0.05 eV on a centre and 1 point on a share nine times in ten, but another choice of orbitals often changes a share by 10 to 60% of itself, and typically moves a centre by 0.1 eV, or by 0.3 for an early metal's d and 0.7 for a metal's p."}, "notes": ["Our DFT code projects the states on free atoms' orbitals, made orthogonal by Löwdin's method, and our own script averages over energy, so counts and shares are approximate.", "A shell's centre is the mean energy of the middle 80% of its filled states, over all its element's atoms, and its marks are the means around their 10% and 90% points. Its count includes its share of the bonds, so a formally empty shell has one too.", "What a shell has below the lowest energy that is counted, as in the 2s bands of N, O and F, is left out, so its count can be short.", "Energies are from the valence-band top, and states are counted down to −12 eV, or −17 for Sn 5s. A shell may have gaps between its marks, so its centre is a mean and needn't be a level. Weight in a distant band can pull a mark far out, and the centre too.", "The shares of the highest filled and the lowest empty state are means over any states that are degenerate with them. Those within 0.3 eV can differ, since a flatter band nearby can outweigh that state.", "The rest of the states lies in shells that aren't named, such as most elements' outer s, or in no orbital, as between the atoms. Most metals' empty p shells aren't projected on, so their neighbours' counts and shares take in part of that weight.", "These states are calculated without spin–orbit coupling, which would split Sn 5p.", "The remaining notes are on the crystal's structure and ground state.", "The gap of a halide in r²SCAN is typically 25 to 35% too narrow, by our tests."], "caution": "The crystal's structure or ground state is in some doubt; see the notes after the results.", "values": {"filled_shells": {"Sn 5s": {"electrons_per_atom": 1.9, "centre_eV": -3.32, "lower_mark_eV": -6.9, "upper_mark_eV": -0.2}, "Sn 5p": {"electrons_per_atom": 0.7, "centre_eV": -4.79, "lower_mark_eV": -5.8, "upper_mark_eV": -3.6}, "F 2p": {"electrons_per_atom": 5.7, "centre_eV": -4.09, "lower_mark_eV": -5.8, "upper_mark_eV": -2.8}}, "shares_within_0.3_eV_of_the_valence_band_top_percent": {"Sn 5s": 52, "F 2p": 45, "Sn 5p": 1, "the rest": 2}, "shares_within_0.3_eV_of_the_conduction_band_bottom_percent": {"Sn 5p": 73, "F 2p": 8, "the rest": 18}, "shares_of_the_highest_filled_state_percent": {"Sn 5s": 55, "F 2p": 44, "the rest": 1}, "shares_of_the_lowest_empty_state_percent": {"Sn 5p": 72, "F 2p": 4, "the rest": 24}}, "structure": {"cell": {"a": 11.641, "b": 5.588, "c": 5.428, "beta": 109.65}, "sites": [["Mg", "4e", 0, 0.1736, 0.25], ["Sn", "4c", 0.25, 0.25, 0], ["F", "8f", 0.1007, 0.0724, 0.6237], ["F", "8f", 0.1268, 0.399, 0.2451]], "relaxed_in": "r²SCAN", "starting_structure": "a calculated one from the Alexandria database"}, "ground_state": {"method": "r²SCAN", "program": "our DFT code", "energy_above_hull_meV_per_atom": 133, "magnetic_order": "none"}, "notes_on_the_results": {"notes": ["The remaining notes are on the crystal's structure and ground state.", "Another structure of this formula, one from Alexandria in space group P-1, lies 105 meV per atom below the crystal."]}, "run_times": {"this_property": ["Our DFT code, r²SCAN single point with density of states (12 atoms, 5×5×5 k-mesh, 11×11×11 k-mesh for the density of states): 22 s on 16 vCPUs (AMD EPYC)."]}}